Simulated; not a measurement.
{"formula": "Cs2SnAsH", "space_group": "P2_1/m", "property": "Bader charges", "method": {"name": "r²SCAN+rVV10, with Bader's analysis of the density", "program": "our DFT code", "known_error": "In our tests on over 100 crystals, our DFT code's and VASP's mean charges of an element differed by 0.01 e in the median, and by about 0.3 e at most, in perchlorates, where our DFT code's match a calculation with all the electrons."}, "notes": ["A Bader charge is not an oxidation state: in a salt it's usually smaller, and in an alloy it also counts how the atoms share the space.", "Our own script averages the atoms' charges, and gives any maximum of the density on a bond between two like atoms of a non-metal or metalloid to those atoms.", "The values leave out spin–orbit coupling."], "caution": "The crystal's structure or ground state is in some doubt; see the notes after the results.", "values": {"mean_charges_e": {"Cs": 0.72, "Sn": 0.26, "As": -1.17, "H": -0.52}, "mean_basin_volumes_Å3": {"Cs": 40.7, "Sn": 35.8, "As": 41.6, "H": 11.8}}, "structure": {"cell": {"a": 7.196, "b": 4.229, "c": 11.377, "beta": 99.56}, "sites": [["Cs", "2e", 0.2074, 0.25, 0.4026], ["Cs", "2e", 0.7189, 0.25, 0.9438], ["Sn", "2e", 0.6889, 0.25, 0.3028], ["As", "2e", 0.1564, 0.25, 0.795], ["H", "2e", 0.4581, 0.25, 0.2048]], "relaxed_in": "r²SCAN+rVV10", "starting_structure": "a calculated one from the Alexandria database"}, "ground_state": {"method": "r²SCAN+rVV10", "program": "our DFT code", "energy_above_hull_meV_per_atom": 1, "magnetic_order": "none"}, "notes_on_the_results": {"notes": ["The remaining notes are on the crystal's structure and ground state.", "At its size, the gap in r²SCAN+rVV10 is typically 20 to 40% too narrow, by our tests, and can be under half the real one."]}, "run_times": {"this_property": ["Our DFT code, r²SCAN+rVV10 single point with Bader charges (10 atoms, 126 k-points): 14 s on 16 vCPUs (Intel Xeon)."]}}